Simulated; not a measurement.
{"formula": "SnSiF6", "space_group": "Fm-3m", "property": "orbital make-up of the electronic states", "method": {"name": "r²SCAN, with Löwdin's projections of the states", "program": "our DFT code", "known_error": "In our tests on 61 crystals, our DFT code and VASP agreed within 0.05 eV on a centre and 1 point on a share nine times in ten, but another choice of orbitals often changes a share by 10 to 60% of itself, and typically moves a centre by 0.1 eV, or by 0.3 for an early metal's d and 0.7 for a metal's p."}, "notes": ["Our DFT code projects the states on free atoms' orbitals, made orthogonal by Löwdin's method, and our own script averages over energy, so counts and shares are approximate.", "A shell's centre is the mean energy of the middle 80% of its filled states, over all its element's atoms, and its marks are the means around their 10% and 90% points. Its count includes its share of the bonds, so a formally empty shell has one too.", "What a shell has below the lowest energy that is counted, as in the 2s bands of N, O and F, is left out, so its count can be short.", "Energies are from the valence-band top, and states are counted down to −12 eV, or −17 for Sn 5s. A shell may have gaps between its marks, so its centre is a mean and needn't be a level. Weight in a distant band can pull a mark far out, and the centre too.", "The shares of the highest filled and the lowest empty state are means over any states that are degenerate with them. Those within 0.3 eV can differ, since a flatter band nearby can outweigh that state.", "The rest of the states lies in shells that aren't named, such as most elements' outer s, or in no orbital, as between the atoms.", "These states are calculated without spin–orbit coupling, which would split Sn 5p.", "The remaining notes are on the crystal's structure and ground state.", "The gap of a halide in r²SCAN is typically 25 to 35% too narrow, by our tests."], "caution": "The crystal's structure or ground state is in some doubt; see the notes after the results.", "values": {"filled_shells": {"Sn 5s": {"electrons_per_atom": 1.9, "centre_eV": -2.23, "lower_mark_eV": -7.3, "upper_mark_eV": -0.1}, "Sn 5p": {"electrons_per_atom": 0.6, "centre_eV": -4.95, "lower_mark_eV": -7.2, "upper_mark_eV": -2.9}, "Si 3p": {"electrons_per_atom": 0.6, "centre_eV": -5.69, "lower_mark_eV": -6.6, "upper_mark_eV": -2.8}, "F 2p": {"electrons_per_atom": 5.6, "centre_eV": -3.62, "lower_mark_eV": -6.5, "upper_mark_eV": -1.9}}, "shares_within_0.3_eV_of_the_valence_band_top_percent": {"Sn 5s": 59, "F 2p": 35, "Si 3p": 1, "the rest": 5}, "shares_within_0.3_eV_of_the_conduction_band_bottom_percent": {"Sn 5p": 80, "F 2p": 3, "the rest": 16}, "shares_of_the_highest_filled_state_percent": {"Sn 5s": 59, "F 2p": 36, "Si 3p": 1, "the rest": 4}, "shares_of_the_lowest_empty_state_percent": {"Sn 5p": 80, "F 2p": 2, "the rest": 18}}, "structure": {"cell": {"a": 8.188}, "sites": [["Sn", "4a", 0, 0, 0], ["Si", "4b", 0.5, 0.5, 0.5], ["F", "24e", 0.293, 0, 0]], "relaxed_in": "r²SCAN", "starting_structure": "a calculated one from the Alexandria database"}, "ground_state": {"method": "r²SCAN", "program": "our DFT code", "energy_above_hull_meV_per_atom": 58, "magnetic_order": "none"}, "notes_on_the_results": {"notes": ["The remaining notes are on the crystal's structure and ground state.", "The crystal lies 58 meV per atom above another structure of this formula, one built by analogy with a form of SnGeF₆, in space group C2/c."]}, "run_times": {"this_property": ["Our DFT code, r²SCAN single point with density of states (8 atoms, 6×6×6 k-mesh, 12×12×12 k-mesh for the density of states): 9 s on 4 vCPUs (AMD EPYC)."]}}